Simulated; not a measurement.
{"material": "Ag(111) on Zr-ended ZrB₂(0001) (aluminium diboride structure)", "family": "metal films on borides", "design": {"metal": "Ag(111)", "substrate": "ZrB2(0001):Zr"}, "interface": "Ag(111) on Zr-ended ZrB₂(0001) (aluminium diboride structure)", "metal_structure": "fcc", "model": "A clean film on a clean face, at 0 K. It is strained to a common cell with at least six of its atoms to a layer, and never to a smaller one or a multiple of that, even where the two lattices match, so it usually meets the face at many different sites. The work of adhesion is the work to part them, or twice the metal's surface energy if that is less. The contact angle follows from it by the Young–Dupré equation.", "method": "r²SCAN+rVV10 with PAW at 450 eV, in the DFT code. The learned potential PET-MAD searched for the face's reconstruction and the film's placing, and DFT relaxed the lowest that it found, with the ceramic's lower half held and the film's outer layers rigid. There is no dipole correction. Each material's crystal and surface energy, and an insulator's band edges, were calculated once beforehand, and aren't among this design's timed runs.", "check_against_measurements": {"summary": "The work of adhesion was compared with published wetting, mostly read at second hand (Samsonov 1973, Passerone 2006 and 2007, and others). Nearly all is of liquid drops, whose works were divided by 0.78, the median ratio of the liquids' measured tensions to the calculated surface energies. On 18 pairs, changes were 1.21 J/m² off, against 1.36 for predicting none. All 18 were calculated to wet fully, though 13 were measured at over 90°, perhaps on oxidised faces. Each value is then twice the metal's surface energy, whatever the substrate. With one disputed pair, Cu on TiB₂, the method is no better than predicting no change. The height is unchecked. Those pairs are all on TiB₂, ZrB₂ and HfB₂, so the other borides are unchecked, as are films of Sb, Bi and compounds.", "properties": {"work of adhesion": {"bar": "missed, with an error in a change of 1.21 J/m² where at most 0.45 was allowed, and 55% of signs right where 80% were needed", "least_change_taken_as_resolved": "1.3 J/m²"}}}, "caution": "Some of these results are doubtful; see the notes after them.", "work_of_adhesion_J_per_m2": 2.48, "work_to_part_J_per_m2": 3.23, "work_to_part_before_sides_relax_J_per_m2": 3.28, "work_to_part_by_PET_MAD_J_per_m2": 2.73, "contact_angle_degrees": 0, "metal_surface_energy_J_per_m2": 1.24, "ceramic_surface_energy_mean_of_both_faces_J_per_m2": 4.35, "first_layer_above_highest_ceramic_atom_angstrom": 2.58, "first_layer_to_nearest_ceramic_atom": {"Ag–B": {"least_angstrom": 4.19, "mean_angstrom": 4.4}, "Ag–Zr": {"least_angstrom": 2.79, "mean_angstrom": 2.89}}, "area_angstrom2": 60.7, "film_principal_strains": [-0.0317, -0.0317], "angle_as_laid_between_film_shortest_in_plane_bond_and_face_shortest_repeat_degrees": 19.1, "k_mesh": [4, 4, 1], "structure_relaxed_by_PET_MAD": {"cell_angstrom": [[-6.328, -5.48, 0.0], [1.582, -8.22, 0.0], [0.0, 0.0, 29.64]], "elements": ["B", "B", "B", "B", "B", "B", "B", "B", "B", "B", "B", "B", "B", "B", "Zr", "Zr", "Zr", "Zr", "Zr", "Zr", "Zr", "B", "B", "B", "B", "B", "B", "B", "B", "B", "B", "B", "B", "B", "B", "Zr", "Zr", "Zr", "Zr", "Zr", "Zr", "Zr", "B", "B", "B", "B", "B", "B", "B", "B", "B", "B", "B", "B", "B", "B", "Zr", "Zr", "Zr", "Zr", "Zr", "Zr", "Zr", "Ag", "Ag", "Ag", "Ag", "Ag", "Ag", "Ag", "Ag", "Ag", "Ag", "Ag", "Ag", "Ag", "Ag", "Ag", "Ag", "Ag", "Ag", "Ag", "Ag", "Ag", "Ag", "Ag", "Ag", "Ag", "Ag", "Ag", "Ag", "Ag", "Ag", "Ag", "Ag", "Ag", "Ag", "Ag", "Ag"], "positions_angstrom": [[-3.163, -9.134, 5.5], [-4.745, -6.394, 5.5], [-1.581, -6.393, 5.5], [-3.163, -3.653, 5.5], [0.001, -3.653, 5.5], [0.001, -9.134, 5.5], [-4.745, -11.874, 5.5], [-1.583, -10.046, 5.5], [-3.165, -7.306, 5.5], [-0.001, -7.306, 5.5], [-1.583, -4.566, 5.5], [-4.746, -10.046, 5.5], [-0.001, -1.826, 5.5], [-4.747, -4.566, 5.5], [-3.164, -10.96, 7.142], [-4.746, -8.22, 7.142], [-1.582, -8.22, 7.142], [-3.164, -5.48, 7.142], [0.0, -5.48, 7.142], [-1.582, -2.74, 7.142], [-4.746, -13.7, 7.142], [-3.164, -9.134, 8.954], [-4.746, -6.394, 8.954], [-1.582, -6.393, 8.954], [-3.164, -3.653, 8.954], [0.0, -3.653, 8.954], [0.0, -9.134, 8.954], [-4.746, -11.874, 8.954], [-1.582, -10.047, 8.954], [-3.164, -7.307, 8.954], [0.0, -7.307, 8.954], [-1.582, -4.567, 8.954], [-4.746, -10.047, 8.954], [0.0, -1.827, 8.954], [-4.746, -4.567, 8.954], [-3.164, -10.957, 10.735], [-4.747, -8.218, 10.736], [-1.581, -8.219, 10.735], [-3.164, -5.479, 10.736], [0.0, -5.478, 10.74], [-1.582, -2.738, 10.735], [0.001, 0.002, 10.736], [-3.167, -9.128, 12.514], [-4.745, -6.391, 12.509], [-1.578, -6.395, 12.516], [-3.164, -3.655, 12.514], [-0.005, -3.652, 12.517], [0.005, -9.129, 12.515], [-4.743, -11.866, 12.517], [-1.581, -10.043, 12.508], [-3.159, -7.306, 12.515], [0.007, -7.302, 12.517], [-1.582, -4.569, 12.516], [-4.748, -10.039, 12.517], [-0.002, -1.826, 12.515], [-4.744, -4.559, 12.515], [-3.154, -10.937, 14.215], [-4.754, -8.201, 14.216], [-1.567, -8.231, 14.215], [-3.168, -5.492, 14.216], [0.002, -5.477, 14.238], [-1.599, -2.739, 14.213], [1.603, -8.216, 14.217], [-2.154, -7.18, 16.831], [-2.567, -4.439, 16.836], [-1.566, -10.015, 16.748], [0.016, -5.441, 17.069], [-0.402, -2.698, 16.828], [0.427, -8.182, 16.844], [-4.145, -9.197, 16.845], [-4.73, -6.361, 16.762], [-3.729, -11.942, 16.841], [-2.611, -8.79, 19.297], [-3.157, -6.037, 19.31], [-2.101, -11.526, 19.296], [-0.526, -6.98, 19.38], [-1.046, -4.206, 19.38], [0.013, -9.716, 19.295], [-4.711, -10.624, 19.383], [-5.24, -7.88, 19.311], [-4.213, -13.376, 19.314], [-3.148, -10.315, 21.787], [-3.676, -7.575, 21.787], [-4.203, -4.835, 21.787], [-1.039, -8.488, 21.787], [-1.566, -5.748, 21.787], [-2.094, -3.008, 21.787], [1.07, -6.662, 21.787], [0.543, -3.922, 21.787], [0.016, -1.182, 21.787], [-2.094, -7.271, 24.14], [-2.621, -4.531, 24.14], [-1.566, -10.011, 24.14], [0.016, -5.444, 24.14], [-0.512, -2.704, 24.14], [0.543, -8.184, 24.14], [-4.203, -9.097, 24.14], [-4.73, -6.357, 24.14], [-3.676, -11.837, 24.14]]}, "structure_relaxed_by_DFT": {"cell_angstrom": [[-6.328, -5.48, 0.0], [1.582, -8.22, 0.0], [0.0, 0.0, 29.64]], "elements": ["B", "B", "B", "B", "B", "B", "B", "B", "B", "B", "B", "B", "B", "B", "Zr", "Zr", "Zr", "Zr", "Zr", "Zr", "Zr", "B", "B", "B", "B", "B", "B", "B", "B", "B", "B", "B", "B", "B", "B", "Zr", "Zr", "Zr", "Zr", "Zr", "Zr", "Zr", "B", "B", "B", "B", "B", "B", "B", "B", "B", "B", "B", "B", "B", "B", "Zr", "Zr", "Zr", "Zr", "Zr", "Zr", "Zr", "Ag", "Ag", "Ag", "Ag", "Ag", "Ag", "Ag", "Ag", "Ag", "Ag", "Ag", "Ag", "Ag", "Ag", "Ag", "Ag", "Ag", "Ag", "Ag", "Ag", "Ag", "Ag", "Ag", "Ag", "Ag", "Ag", "Ag", "Ag", "Ag", "Ag", "Ag", "Ag", "Ag", "Ag", "Ag", "Ag"], "positions_angstrom": [[-3.163, -9.134, 5.5], [-4.745, -6.394, 5.5], [-1.581, -6.393, 5.5], [-3.163, -3.653, 5.5], [0.001, -3.653, 5.5], [0.001, -9.134, 5.5], [-4.745, -11.874, 5.5], [-1.583, -10.046, 5.5], [-3.165, -7.306, 5.5], [-0.001, -7.306, 5.5], [-1.583, -4.566, 5.5], [-4.746, -10.046, 5.5], [-0.001, -1.826, 5.5], [-4.747, -4.566, 5.5], [-3.164, -10.96, 7.142], [-4.746, -8.22, 7.142], [-1.582, -8.22, 7.142], [-3.164, -5.48, 7.142], [0.0, -5.48, 7.142], [-1.582, -2.74, 7.142], [-4.746, -13.7, 7.142], [-3.164, -9.134, 8.954], [-4.746, -6.394, 8.954], [-1.582, -6.393, 8.954], [-3.164, -3.653, 8.954], [0.0, -3.653, 8.954], [0.0, -9.134, 8.954], [-4.746, -11.874, 8.954], [-1.582, -10.047, 8.954], [-3.164, -7.307, 8.954], [0.0, -7.307, 8.954], [-1.582, -4.567, 8.954], [-4.746, -10.047, 8.954], [0.0, -1.827, 8.954], [-4.746, -4.567, 8.954], [-3.165, -10.96, 10.737], [-4.747, -8.222, 10.737], [-1.581, -8.219, 10.736], [-3.163, -5.481, 10.736], [0.0, -5.48, 10.74], [-1.582, -2.742, 10.736], [-0.0, 0.001, 10.737], [-3.166, -9.132, 12.504], [-4.746, -6.394, 12.499], [-1.581, -6.395, 12.509], [-3.165, -3.656, 12.504], [-0.002, -3.655, 12.51], [0.002, -9.134, 12.504], [-4.746, -11.872, 12.51], [-1.582, -10.047, 12.498], [-3.163, -7.309, 12.504], [0.002, -7.306, 12.509], [-1.582, -4.57, 12.509], [-4.748, -10.046, 12.51], [-0.002, -1.828, 12.505], [-4.745, -4.565, 12.505], [-3.153, -10.945, 14.201], [-4.752, -8.205, 14.202], [-1.574, -8.235, 14.2], [-3.175, -5.494, 14.2], [-0.001, -5.482, 14.217], [-1.599, -2.74, 14.2], [1.598, -8.225, 14.202], [-2.153, -7.189, 16.792], [-2.572, -4.444, 16.788], [-1.569, -10.021, 16.686], [0.014, -5.444, 17.008], [-0.41, -2.7, 16.794], [0.427, -8.19, 16.801], [-4.145, -9.198, 16.803], [-4.733, -6.367, 16.692], [-3.728, -11.943, 16.799], [-2.612, -8.786, 19.221], [-3.155, -6.035, 19.234], [-2.098, -11.524, 19.217], [-0.522, -6.976, 19.305], [-1.043, -4.206, 19.302], [0.01, -9.713, 19.221], [-4.709, -10.622, 19.305], [-5.241, -7.876, 19.236], [-4.21, -13.376, 19.239], [-3.149, -10.314, 21.668], [-3.676, -7.574, 21.668], [-4.204, -4.834, 21.668], [-1.04, -8.487, 21.668], [-1.567, -5.747, 21.668], [-2.094, -3.007, 21.668], [1.07, -6.661, 21.668], [0.542, -3.921, 21.668], [0.015, -1.181, 21.668], [-2.094, -7.27, 24.021], [-2.622, -4.53, 24.021], [-1.567, -10.01, 24.021], [0.015, -5.443, 24.021], [-0.512, -2.703, 24.021], [0.542, -8.183, 24.021], [-4.204, -9.096, 24.021], [-4.731, -6.356, 24.021], [-3.676, -11.836, 24.021]]}, "work_of_adhesion_is_capped": "The calculated work to part is larger than the metal's own work of cohesion, so the work of adhesion is the latter. The work to part is the interface's, and a margin of under about 0.1 J/m² doesn't settle which would break first.", "notes_on_the_results": {"known_limit": "The work to part is the strained film's, while the metal's surface energy is the unstrained one. The contact angle, the cap on the work of adhesion and any interface energy therefore mix the two, and may be biased where the strain changes the film's area by over 5%, as it does in this cell. The size of that bias wasn't calculated. "}, "run_times": ["search of a film's placings with PET-MAD (99 atoms): 34 s on 16 vCPUs (Intel Xeon).", "r²SCAN+rVV10 relaxation of a slab, 5 runs (36 to 99 atoms): 43 to 409 s each on 16 vCPUs (AMD EPYC, Intel Xeon)."]}